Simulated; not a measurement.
{"formula": "Ag5GaAl", "space_group": "Cmcm", "property": "electric field gradients and quadrupole couplings", "method": {"name": "r²SCAN", "program": "dft", "known_error": "In our tests on 74 crystals, 83 quadrupole couplings of various elements lay typically 10% from the measured ones, and within 25% four times in five, though small ones can be far off."}, "notes": ["The gradients are for atoms at rest. Vzz is the tensor's principal value of largest size. A coupling is the size of eQVzz/h, for the isotope's tabulated quadrupole moment Q (Stone, IAEA, INDC(NDS)-0833, 2021). A site's number counts its element's sites in the structure's order."], "caution": "Some of these results are doubtful; see the notes after them.", "values": {"sites": {"Ag1": {"Vzz_1e21_V_per_m2": -1.39, "asymmetry": 0.89}, "Ag2": {"Vzz_1e21_V_per_m2": 3.34, "asymmetry": 0.52}, "Ga": {"Vzz_1e21_V_per_m2": -6.73, "asymmetry": 0.51, "isotope": "69Ga", "quadrupole_coupling_size_MHz": 27.8, "highest_NQR_line_MHz": 14.5}, "Al": {"Vzz_1e21_V_per_m2": 2.65, "asymmetry": 0.3, "Vzz_axis": "at 63° to its shortest bond (to Ag)", "isotope": "27Al", "quadrupole_coupling_size_MHz": 9.41, "highest_NQR_line_MHz": 2.78}}}, "structure": {"cell": {"a": 7.487, "b": 5.937, "c": 10.909}, "sites": [["Ag", "4c", 0, 0.053, 0.25], ["Ag", "16h", 0.1995, 0.3601, 0.1098], ["Ga", "4c", 0, 0.6313, 0.25], ["Al", "4a", 0, 0, 0]], "relaxed_in": "r²SCAN", "starting_structure": "a calculated one from the Alexandria database"}, "ground_state": {"method": "r²SCAN", "program": "dft", "energy_above_hull_meV_per_atom": 57, "magnetic_order": "none"}, "notes_on_the_results": {"notes": ["By Löwdin's projections, Al's p orbital along the axis of Vzz holds 0.74 electrons, and the two across it 0.99 each on average. These counts move charge from anions to cations, so they compare only between sites with like neighbours, and to about 0.03 electron. In our tests such counts followed large changes of a gradient, but not always those of about 10%.", "At Ag1, Ag2 and Ga, a coarser mesh of k-points may change the gradient by up to a quarter, or by 0.04 × 10²¹ V/m² where it is small.", "Where the asymmetry is near 1, Vzz's sign and axis say little."]}, "run_times": {"this_property": ["r²SCAN single point with electric field gradients, 2 runs (14 atoms): 15 s (768 k-points) and 18 s (432 k-points) on 16 vCPUs.", "r²SCAN single point (14 atoms, 432 k-points): 11 s on 16 vCPUs (AMD EPYC).", "Together these used 12 vCPU-minutes."]}}